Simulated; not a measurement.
{"title": "Selective deposition: a molecule's loss from a full layer of EtSH [ethanethiol] on amorphous Al₂O₃ with 7.2 OH per nm², by H₂ [hydrogen]", "notation": "A star marks what is bound to the surface. Where an atom or a bond is called the face's, it may be the layer's.", "scope": "Only a few sorts of loss were searched, and “the by-product” is whatever leaves the layer. No other isomer of what leaves was searched.", "series": [{"series": "Selective deposition: a molecule's loss from a layer of EtSH [ethanethiol] on each surface, by H₂ [hydrogen]", "what_changes": "the surface"}, {"series": "Selective deposition: a molecule's loss from a layer of each inhibitor on amorphous Al₂O₃ with 7.2 OH per nm², by H₂ [hydrogen]", "what_changes": "the inhibitor"}, {"series": "Selective deposition: a molecule's loss from a layer of EtSH [ethanethiol] on amorphous Al₂O₃ with 7.2 OH per nm², by each co-reactant", "what_changes": "the co-reactant"}], "method": {"slab": "The slab was cut from a glass that the learned potential PET-MAD-S 1.6 quenched from the melt, and that r²SCAN+rVV10 relaxed to zero stress. Its lower part is held, and carries three split water molecules. That potential placed the water, and annealed the slab, and r²SCAN+rVV10 then chose among several forms. It carries a layer of C₂H₅S from EtSH, held by S–Al bonds, in place of some of the face's OH (EtSH + OH* → C₂H₅S* + H₂O), with 5 in the cell, or 4.5 per nm². Learned potentials proposed that packing, and it's full by our own criterion. For each sort of loss up to three molecules were tried, from the half that the potential finds better held (or the nearest pairs, for a disulfide), and the easiest is given. A weaker one may go sooner, and the last ones later. For this record DFT relaxed all but the 52 held atoms of the slab's 141 (Al₃₆C₁₀H₃₄S₅O₅₆), in a periodic cell of 10.36 by 10.70 Å at 90° (1.11 nm²) that is 30 Å high.", "dft": "Plane-wave PAW DFT in our DFT code, with a cutoff of 540 eV (around which the plane waves fade out), the Γ point alone, Gaussian smearing of 0.01 eV and a dipole correction. Each gas is one molecule in a box, at the same cutoff. Structures were converged on r²SCAN+rVV10's own forces, to 0.03 eV/Å unless a doubt says otherwise, by our optimiser, in which a learned potential only chooses the next point. Each energy is then a single point with a search for lower electronic states, magnetic ones included. The values in HSE06-D3(BJ), optB88-vdW, rev-vdW-DF2 and ωB97M-V are such single points on r²SCAN+rVV10's structures, and not those methods' own minima or saddles. VASP 6.6.1 repeated r²SCAN+rVV10's single points, with its own PAW datasets and a cutoff of 600 eV.", "search_for_poses": "The bound state is the lowest unreacted one that the searches for reactions met, so only places near the reacting sites were tried.", "search_for_reactions": "The sorts of reaction were chosen by rule, from the molecule's groups and the face's sites. Each was searched with the potential PET-MAD (PET-MAD-S 1.6, learned from r²SCAN without spin), with D3(BJ) added, from many docked starts at a few sites of each kind, by climbing from half-made bonds and by driving them. DFT followed the likeliest paths of the likeliest sorts, going by their tops and by how firmly their products are held. A product is its own path's, where one was joined, and a lower one may lie at another site. No barrier was searched for between the gas, the bound state and a path's own start. A lower path, or another reaction altogether, may exist.", "warnings": "The optimiser's points go through the program's interface for dynamics, which can warn of a trajectory's energy whenever the search jumps to an unrelated structure. A real change of electronic state at a given structure shows against its single point, and is then listed as a doubt.", "states": "All of these are r²SCAN+rVV10's, unless a key names another method. An atom's number is its place in the cell, and a bonded neighbour is any atom within about 1.3 times the sum of the covalent radii, which at a saddle can be a mere contact. An imaginary wavenumber is from DFT's curvature along a direction that the optimiser's model gave, so its size is a lower limit. A slab's gap and edges are those of the whole thin slab at its k-points, surface states and underside included, so they aren't the material's own. Where a molecule has no bound empty level, its LUMO is a state of its box. The dipole is the whole cell's, and is positive where its positive end is on top. Lists of vibrations hold the other atoms still, and so can give a smaller imaginary one. Positions are those of the molecule and the atoms that hold it, with the vacuum along +z."}, "known_errors": ["This method's transition states missed our check against measurements: r²SCAN+rVV10 put 18 of 19, mostly of small molecules on silicon and metals, lower against the gas than experiments do, and was off by 0.38 eV on average (76% of their mean size, or 3.7 decades in a rate at 250 °C), and rev-vdW-DF2 by 0.30 eV (59%). A second check judged r²SCAN+rVV10's mean errors by pass marks that we fixed beforehand. Its measurements are mostly of small molecules, and its desorptions mostly of weakly bound ones, near 200 K. The 55 free-energy barriers to desorption from metals were 22% off, mostly too high, which passes, but is no better than guessing one value for all (rev-vdW-DF2 was 30% off, mostly too low, and misses). Without Au and Ag r²SCAN+rVV10's error is 32%, which would miss. The 31 on bare oxides and graphite were 18% off, which passes (rev-vdW-DF2 was 29% off, and misses). The 20 prefactors of desorption were 1.5 decades off, mostly too high, which only just passes, but is no better than guessing one value for all. The 16 free-energy barriers to a first reaction on metals were 26% off, mostly too low, which misses (rev-vdW-DF2 was 26% off, mostly too low, and misses). The 14 free-energy barriers to a layer's decomposition on metals were 51% off, mostly too high, which misses, and is no better than guessing one value for all (rev-vdW-DF2 was 50% off, and misses). The worst was four times too high, in a perfect layer that left its fragments no free site, and 3 more layers gave no value. The 10 chances that a precursor reacts at a collision were 4.2 decades off, too high in 8, which misses, and is no better than guessing one value for all (rev-vdW-DF2 was 4.0 decades off, too high in 8, and misses). About half of those references are our estimates from the dose that saturates a face, whereas the calculation is for its best site. The 12 chances that H₂ or CH₄ reacts at a collision with a metal were 1.6 decades off, too high in 12, which passes (rev-vdW-DF2 was 1.0 decades off, too high in 10, and passes). The 43 full layers' densities were 27% off, which misses. On metals the outcome was right for 42 of 43 molecules that react on heating, and 18 of 27 that leave whole, which misses. Another 5 of its slowest cases hadn't ended. No rate was checked for a precursor of Mo, Ru or Hf, on a native oxide, or for any precursor on a layer.", "Outside the rates, energies are electronic ones, extrapolated to no smearing, with no zero-point, thermal or entropy terms and no spin–orbit coupling. They hold for this slab and coverage, and the slab's size wasn't varied for this case.", "The layer is one small, perfect patch, and its neighbours' rearranging adds noise to every energy. A molecule beside a gap, a step or an earlier loss may go much sooner. One that has made further bonds to the face or to its neighbours, which this layer leaves out, may go much later.", "These are calculated steps on ideal slabs, and no forecast of whether or where a film grows, even where the methods agree. A rule that we built on such steps called 22 of 50 published cases of selective deposition rightly (44%), where always saying “no selectivity” gets 25.", "The Al₂O₃ slab isn't in its lowest form. The values here count from the slab as it was prepared, unless they say otherwise."], "doubts": ["This is one patch of 1.1 nm² of one glass, whose sites differ from each other and from other patches'.", "Some of these results are doubtful; see the notes after them."], "binding": {"value": {"quantity": "adsorption energy, which is negative where it binds. With its sign turned it's the barrier to desorption, if none lies in the way of adsorption", "eV": {"r²SCAN+rVV10": -0.05, "HSE06-D3(BJ)": -0.06, "optB88-vdW": -0.07, "rev-vdW-DF2": -0.05, "ωB97M-V": -0.08, "r²SCAN+rVV10 in VASP": -0.05}, "agreement": "The slab's 5 methods with dispersion agree on the sign, and span 0.03 eV, about a value near zero."}, "held_by": "no bond or hydrogen bond, going by distances", "shortest_distances_Å": {"its H to the face's H": 2.49}, "states": {"the surface alone": {"bonded_neighbours_Å": {"H105": "C102 1.09", "H131": "C126 1.09"}, "bader_charges_e": {"H105": -0.01, "H131": -0.01}, "gap_eV": {"r²SCAN+rVV10": 3.06, "HSE06-D3(BJ)": 3.78}, "band_edges_from_the_vacuum_eV": {"r²SCAN+rVV10": {"highest_filled": -5.42, "lowest_empty": -2.36}, "HSE06-D3(BJ)": {"highest_filled": -5.94, "lowest_empty": -2.16}}, "dipole_e_Å": -0.42}, "the free molecule": {"bonded_neighbours_Å": {"H142": "H143 0.74", "H143": "H142 0.74"}, "bader_charges_e": {"H142": 0.0, "H143": 0.0}, "homo_lumo_gap_eV": {"r²SCAN+rVV10": 10.91, "HSE06-D3(BJ)": 11.49}}, "the bound molecule": {"bonded_neighbours_Å": {"H105": "C102 1.09", "H131": "C126 1.09", "H142": "H143 0.74", "H143": "H142 0.74"}, "bader_charges_e": {"H105": -0.01, "H131": 0.0, "H142": -0.01, "H143": 0.01, "sum over the atoms from the gas": 0.0}, "gap_eV": {"r²SCAN+rVV10": 3.05, "HSE06-D3(BJ)": 3.77}, "dipole_e_Å": -0.45}}, "vibrations": {"method": "r²SCAN+rVV10, harmonic, with imaginary wavenumbers written as negative", "moving_atoms": "H2", "zero_point_energy_less_the_reactants_eV": 0.05, "wavenumbers_per_cm": [4379, 260, 222, 193, 128, 85]}, "positions_Å": "C102 9.44 12.15 19.72; H105 8.47 12.22 19.21; C126 4.10 15.34 19.12; H131 4.30 14.32 19.47; H142 5.99 11.87 20.13; H143 6.09 12.56 19.86"}, "reactions": [{"sort": "the group's replacement by the co-reactant", "equation": "C₂H₅S* + H₂ → EtSH + H*", "outcome": "DFT's search first gave no path. All the structures that it had calculated, on any proposed path, were then linked to their near neighbours. The top that is given is the highest structure on the lowest such chain from the whole molecule to a product of this sort, perhaps at another site. That product is the one given on the surface. Any doubts or notes on a saddle or a path are the first search's. The by-product was then taken away and the rest relaxed by DFT, with no saddle for its leaving searched for.", "doubts": ["Its top is the highest structure on the lowest way through all that DFT's search calculated, and may be no true saddle."], "values": [{"quantity": "barrier, from the bound molecule to the approximate top", "eV": {"r²SCAN+rVV10": 1.45, "HSE06-D3(BJ)": 1.5, "optB88-vdW": 1.56, "rev-vdW-DF2": 1.48, "ωB97M-V": 1.71, "r²SCAN+rVV10 in VASP": 1.44}, "agreement": "The slab's 5 methods with dispersion span 0.26 eV, or 18% of r²SCAN+rVV10's value."}, {"quantity": "energy of the approximate top, from the reactants apart", "eV": {"r²SCAN+rVV10": 1.4, "HSE06-D3(BJ)": 1.43, "optB88-vdW": 1.48, "rev-vdW-DF2": 1.44, "ωB97M-V": 1.63, "r²SCAN+rVV10 in VASP": 1.39}, "agreement": "The slab's 5 methods with dispersion agree on the sign, and span 0.23 eV, or 16% of r²SCAN+rVV10's value."}, {"quantity": "reaction energy with all the products on the surface, from the reactants apart", "eV": {"r²SCAN+rVV10": 0.62, "HSE06-D3(BJ)": 0.57, "optB88-vdW": 0.6, "rev-vdW-DF2": 0.61, "ωB97M-V": 0.56, "r²SCAN+rVV10 in VASP": 0.61}, "agreement": "The slab's 5 methods with dispersion agree on the sign, and span 0.06 eV, or 10% of r²SCAN+rVV10's value."}, {"quantity": "reaction energy with the by-product in the gas, from the reactants apart", "eV": {"r²SCAN+rVV10": 1.36, "HSE06-D3(BJ)": 1.39, "optB88-vdW": 1.45, "rev-vdW-DF2": 1.29, "ωB97M-V": 1.33, "r²SCAN+rVV10 in VASP": 1.37}, "agreement": "The slab's 5 methods with dispersion agree on the sign, and span 0.16 eV, or 12% of r²SCAN+rVV10's value."}, {"quantity": "desorption energy of the by-product, which includes the surface's relaxation afterwards, with no barrier searched for", "eV": {"r²SCAN+rVV10": 0.73, "HSE06-D3(BJ)": 0.82, "optB88-vdW": 0.84, "rev-vdW-DF2": 0.68, "ωB97M-V": 0.76, "r²SCAN+rVV10 in VASP": 0.76}, "agreement": "The slab's 5 methods with dispersion agree on the sign, and span 0.16 eV, or 22% of r²SCAN+rVV10's value."}], "states": [{"state": "the approximate top", "lengths_Å": {"H143–S128": 1.67, "H142–Al87": 1.74, "H142–H143": 0.99, "S128–Al87": 2.91}, "bonded_neighbours_Å": {"Al87": "H142 1.74, H143 1.90, O88 1.75, O71 1.80, O81 1.80", "S128": "H143 1.67, C127 1.83", "H142": "H143 0.99, Al87 1.74", "H143": "H142 0.99, S128 1.67, Al87 1.90"}, "bader_charges_e": {"Al87": 2.56, "S128": -0.5, "H142": -0.46, "H143": 0.15}, "gap_eV": {"r²SCAN+rVV10": 3.01, "HSE06-D3(BJ)": 3.71}, "dipole_e_Å": -0.48}, {"state": "the products together on the surface", "bonded_neighbours_Å": {"Al87": "H142 1.59, O88 1.75, O71 1.80, O81 1.84", "S128": "H143 1.35, C127 1.83", "H142": "Al87 1.59", "H143": "S128 1.35"}, "bader_charges_e": {"Al87": 2.52, "S128": -0.08, "H142": -0.75, "H143": 0.01}, "gap_eV": {"r²SCAN+rVV10": 3.16, "HSE06-D3(BJ)": 3.88}, "dipole_e_Å": -0.39}, {"state": "the product without its by-product", "bonded_neighbours_Å": {"Al87": "H142 1.59, O88 1.76, O71 1.81, O81 1.84", "H142": "Al87 1.59"}, "bader_charges_e": {"Al87": 2.51, "H142": -0.77}, "gap_eV": {"r²SCAN+rVV10": 3.13, "HSE06-D3(BJ)": 3.86}, "dipole_e_Å": -0.34}], "vibrations_at_its_top": {"method": "r²SCAN+rVV10, harmonic, with imaginary wavenumbers written as negative", "moving_atoms": "CH5S", "zero_point_energy_less_the_reactants_eV": 0.1, "wavenumbers_per_cm": [3085, 2980, 2963, 1759, 1467, 1450, 1278, 1237, 1226, 1130, 1090, 1054, 855, 772, 685, 553, 320, 254, 215, 132, -485]}, "positions_Å": {"the approximate top": "O71 8.64 6.59 15.92; O81 6.05 4.81 14.95; Al83 8.14 10.65 15.79; Al87 7.48 5.21 15.98; O88 8.64 4.00 15.48; C118 6.66 8.54 19.48; C119 6.71 9.23 18.13; S120 8.44 9.22 17.48; H121 7.29 9.05 20.21; H122 5.63 8.53 19.85; H123 7.00 7.50 19.40; H124 6.08 8.73 17.40; H125 6.39 10.27 18.22; C127 4.61 4.08 17.77; S128 6.35 3.63 18.14; H142 6.70 6.08 17.27; H143 6.72 5.20 17.72", "the product without its by-product": "O71 8.57 6.60 15.90; O81 6.07 4.81 14.96; Al83 8.15 10.64 15.80; Al87 7.51 5.15 16.05; O88 8.66 3.97 15.45; C118 6.64 8.24 19.34; C119 6.70 9.11 18.10; S120 8.44 9.21 17.49; H121 7.26 8.65 20.14; H122 5.61 8.18 19.71; H123 6.99 7.23 19.13; H124 6.08 8.70 17.30; H125 6.35 10.12 18.32; H142 6.99 5.02 17.55"}}], "rates": {"about": "Rates are by transition-state theory, from each named method's energies on r²SCAN+rVV10's structures, with a value for each temperature. The spread is the range of the methods' logarithms. rev-vdW-DF2 and optB88-vdW are close kin, so their agreement shows little. Gases are ideal, with their translation, rigid rotation, symmetry number and spin. Calculated vibrations are r²SCAN+rVV10's harmonic ones, of the whole molecule and of the surface's light atoms that it engages. A small imaginary one counts as real, and any under 50 cm⁻¹ is raised to that. Every site is taken to cover 0.2 nm², to match the calculated one, to ignore its neighbours and to trap each molecule that strikes it while it's empty. Desorption follows from that by detailed balance. “At once” marks a constant over kT/h, about 10¹³ s⁻¹, where this theory fails and no spread is given. A reaction's rate is how fast an unreacted site is converted for good, if that were its only reaction. A layer's group that leaves as a molecule counts as lost only once it's in the gas. The rate includes the wait for a molecule, so it can't exceed the collisions, and methods that all reach that limit may still differ on the barrier. Tunnelling, other conformers and a weakly bound molecule's free gliding are left out, so the spread isn't the whole error. These are single steps on an ideal face, and not rates of growth.", "celsius": [150, 250, 350, 450], "gas_pressure_Pa": 10, "log10_collisions_with_a_site_per_second": [5.3, 5.2, 5.2, 5.1], "the_whole_molecule": {"vibrations": "calculated", "entropy_of_adsorption_J_per_mol_K_at_250_C_and_1_bar": -72, "desorption": {"log10_rate_constant_per_second": {"r²SCAN+rVV10": ["at once", "at once", 13.1, 13.0], "rev-vdW-DF2": ["at once", "at once", 13.1, 13.0], "optB88-vdW": [12.9, 12.9, 12.9, 12.8], "HSE06-D3(BJ)": ["at once", 13.0, 13.0, 12.9], "ωB97M-V": [12.9, 12.9, 12.8, 12.8], "spread": [null, null, 0.3, 0.2]}}, "log10_share_of_sites_taken_if_it_did_not_react": {"r²SCAN+rVV10": [-8.0, -8.0, -7.9, -7.9], "rev-vdW-DF2": [-8.0, -8.0, -7.9, -7.9], "optB88-vdW": [-7.7, -7.7, -7.7, -7.7], "HSE06-D3(BJ)": [-7.8, -7.8, -7.8, -7.8], "ωB97M-V": [-7.6, -7.7, -7.7, -7.7], "spread": [0.4, 0.3, 0.2, 0.2]}}, "reactions": [{"equation": "C₂H₅S* + H₂ → EtSH + H*", "note": "An approximate top stands in for its transition state, so its rate is rough.", "vibrations": "calculated", "over_its_transition_state_from_the_bound_molecule": {"log10_prefactor_per_second_at_250_C": 10.0, "arrhenius_activation_energy_eV_at_250_C": {"r²SCAN+rVV10": 1.4, "rev-vdW-DF2": 1.43, "optB88-vdW": 1.51, "HSE06-D3(BJ)": 1.45, "ωB97M-V": 1.66}, "log10_rate_constant_per_second": {"r²SCAN+rVV10": [-6.7, -3.5, -1.4, 0.2], "rev-vdW-DF2": [-7.2, -3.9, -1.7, -0.1], "optB88-vdW": [-8.0, -4.6, -2.3, -0.6], "HSE06-D3(BJ)": [-7.3, -4.0, -1.8, -0.2], "ωB97M-V": [-9.9, -6.1, -3.5, -1.7], "spread": [3.2, 2.6, 2.1, 1.9]}}, "log10_reverse_rate_constant_per_second": {"r²SCAN+rVV10": [3.5, 5.1, 6.3, 7.1], "rev-vdW-DF2": [3.0, 4.7, 5.9, 6.8], "optB88-vdW": [2.3, 4.2, 5.5, 6.4], "HSE06-D3(BJ)": [2.5, 4.3, 5.5, 6.4], "ωB97M-V": [0.0, 2.3, 3.9, 5.0], "spread": [3.5, 2.8, 2.4, 2.1]}, "desorption_of_its_by_product": {"log10_prefactor_per_second_at_250_C": 16.6, "arrhenius_activation_energy_eV_at_250_C": {"r²SCAN+rVV10": 0.62, "rev-vdW-DF2": 0.56, "optB88-vdW": 0.72, "HSE06-D3(BJ)": 0.7, "ωB97M-V": 0.65}, "log10_rate_constant_per_second": {"r²SCAN+rVV10": [9.3, 10.7, 11.6, 12.3], "rev-vdW-DF2": [9.9, 11.2, 12.1, 12.7], "optB88-vdW": [8.0, 9.7, 10.8, 11.6], "HSE06-D3(BJ)": [8.3, 9.9, 10.9, 11.7], "ωB97M-V": [8.9, 10.4, 11.4, 12.1], "spread": [1.9, 1.5, 1.3, 1.1]}}, "log10_chance_that_a_colliding_molecule_reacts_before_it_leaves": {"r²SCAN+rVV10": [-20.0, -16.7, -14.5, -12.8], "rev-vdW-DF2": [-20.4, -17.0, -14.8, -13.1], "optB88-vdW": [-21.0, -17.5, -15.1, -13.4], "HSE06-D3(BJ)": [-20.4, -17.0, -14.7, -13.1], "ωB97M-V": [-22.8, -18.9, -16.4, -14.5], "spread": [2.8, 2.2, 1.9, 1.7]}, "log10_rate_per_site_per_second": {"r²SCAN+rVV10": [-14.7, -11.5, -9.3, -7.7], "rev-vdW-DF2": [-15.2, -11.8, -9.6, -8.0], "optB88-vdW": [-15.7, -12.3, -10.0, -8.3], "HSE06-D3(BJ)": [-15.1, -11.8, -9.6, -7.9], "ωB97M-V": [-17.5, -13.7, -11.2, -9.3], "spread": [2.8, 2.2, 1.9, 1.6]}}]}, "notes_on_the_results": {"doubts": ["Some states of C₂H₅S* + H₂ → EtSH + H* were found at another of the layer's molecules than its first path, so the atoms that are listed for those may be a bystander's."]}, "run_times": ["r²SCAN+rVV10 relaxation in our DFT code, with the learned potential PET-MAD choosing the steps, 8 runs (134 to 143 atoms): 35 to 174 s each on 16 vCPUs (AMD EPYC, Intel Xeon).", "r²SCAN+rVV10 single point in our DFT code, with a search for lower electronic states, 10 runs (134 to 143 atoms): 41 to 141 s each on 16 vCPUs (AMD EPYC, Intel Xeon).", "r²SCAN+rVV10 relaxation of a molecule in our DFT code, with the learned potential PET-MAD choosing the steps, 2 runs (2 to 9 atoms): 13 to 76 s each on 8 vCPUs (AMD EPYC, Intel Xeon).", "r²SCAN+rVV10 single point of a molecule in our DFT code, with a search for lower electronic states, 2 runs (2 to 9 atoms): 18 to 87 s each on 8 vCPUs (AMD EPYC, Intel Xeon).", "search for the step's paths with the learned potential PET-MAD and D3(BJ) (143 atoms): 6,766 s on 32 vCPUs (AMD EPYC).", "r²SCAN+rVV10 search for saddles and their ends in our DFT code, with the learned potential PET-MAD choosing the steps (143 atoms): 1,916 s on 16 vCPUs (AMD EPYC).", "search for the lowest product with the learned potential PET-MAD and D3(BJ) (143 atoms): 333 s on 32 vCPUs (AMD EPYC).", "r²SCAN+rVV10 search near a path's top in our DFT code, with the learned potential PET-MAD choosing the steps (143 atoms): 219 s on 16 vCPUs (Intel Xeon).", "rev-vdW-DF2 single point in our DFT code, with a search for lower electronic states, 7 runs (134 to 143 atoms): 32 to 113 s each on 16 vCPUs (AMD EPYC, Intel Xeon).", "optB88-vdW single point in our DFT code, with a search for lower electronic states, 7 runs (134 to 143 atoms): 33 to 177 s each on 16 vCPUs (AMD EPYC, Intel Xeon).", "HSE06-D3(BJ) single point in our DFT code, with a search for lower electronic states, 4 runs (134 to 143 atoms): 12 to 14 s each on one H200.", "ωB97M-V single point in our DFT code, with a search for lower electronic states, 4 runs (134 to 143 atoms): 21 to 24 s each on one H200.", "anneals by molecular dynamics, and relaxations with a learned potential, and not DFT (134 atoms): 65 s on one shared H100.", "rev-vdW-DF2 single point of a molecule in our DFT code, with a search for lower electronic states, 2 runs (2 to 9 atoms): 10 to 31 s each on 8 vCPUs (AMD EPYC, Intel Xeon).", "optB88-vdW single point of a molecule in our DFT code, with a search for lower electronic states, 2 runs (2 to 9 atoms): 10 to 29 s each on 8 vCPUs (AMD EPYC, Intel Xeon).", "HSE06-D3(BJ) single point of a molecule in our DFT code, with a search for lower electronic states, 2 runs (2 to 9 atoms): 9 to 74 s each on 8 vCPUs (AMD EPYC, Intel Xeon).", "ωB97M-V single point of a molecule in our DFT code, with a search for lower electronic states, 2 runs (2 to 9 atoms): 25 to 148 s each on 8 vCPUs (AMD EPYC, Intel Xeon).", "r²SCAN+rVV10 force constants by finite differences in our DFT code, 8 runs (134 to 143 atoms): 56 to 1,551 s each on 16 vCPUs (AMD EPYC, Intel Xeon).", "r²SCAN+rVV10 force constants by finite differences in our DFT code, 2 runs (2 to 9 atoms): 25 to 171 s each on 8 vCPUs (AMD EPYC).", "HSE06-D3(BJ) single point in our DFT code, with a search for lower electronic states, 3 runs (134 to 143 atoms): 142 to 457 s each on 16 vCPUs (AMD EPYC, Intel Xeon).", "ωB97M-V single point in our DFT code, with a search for lower electronic states, 3 runs (134 to 143 atoms): 491 to 1,100 s each on 16 vCPUs (AMD EPYC, Intel Xeon)."]}